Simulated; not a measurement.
{"formula": "RbAgI4", "space_group": "C2/m", "property": "band gap", "method": {"name": "HSE06, without phonons or spin–orbit coupling, but for the values that name the coupling", "program": "dft", "known_error": "In our tests on 80 compounds of Cu or Ag, HSE06 missed the measured gap by 0.35 eV on average, and was usually too narrow."}, "notes": ["The change that spin–orbit coupling makes to the gap is from HSE06 made self-consistent with it.", "Coordinates of k are in the reciprocal axes of the conventional cell."], "values": {"band_gap_eV": 1.96, "gap_type": "indirect", "valence_top_at": "zone-boundary point k = (1, 0, 0.5)", "conduction_bottom_at": "zone-boundary point k = (0, 0, 0.5)", "least_direct_gap_eV": 2.06, "least_direct_gap_at": "zone-boundary point k = (1, 0, 0.5)", "band_gap_with_spin_orbit_eV": 1.85, "least_direct_gap_with_spin_orbit_eV": 1.92}, "structure": {"cell": {"a": 9.767, "b": 6.361, "c": 8.28, "beta": 82.15}, "sites": [["Rb", "2a", 0, 0, 0], ["Ag", "2d", 0, 0.5, 0.5], ["I", "4i", 0.1231, 0, 0.5698], ["I", "4i", 0.3764, 0, 0.8135]], "relaxed_in": "r²SCAN+rVV10", "starting_structure": "a calculated one from the Alexandria database"}, "ground_state": {"method": "r²SCAN+rVV10", "program": "dft", "energy_above_hull_meV_per_atom": 76, "band_gap_eV": 1.48, "band_gap_with_spin_orbit_eV": 1.29, "magnetic_order": "none"}, "run_times": {"this_property": ["HSE06 single point with band energies, 2 runs (6 atoms): 10 s (18 k-points, bands at 1 k-point) and 20 s (75 k-points, bands at 8 k-points) on 16 vCPUs (Intel Xeon).", "HSE06+SOC single point with band energies (6 atoms, 18 k-points, bands at 1 k-point): 40 s on 16 vCPUs (Intel Xeon).", "Together these used 19 vCPU-minutes."]}}